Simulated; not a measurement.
{"formula": "MgVO3", "space_group": "P-1", "property": "relaxed structure and formation energy", "method": {"name": "r²SCAN+U (U = 1 eV on V)", "program": "dft", "known_error": "On oxides and halides with a U in our tests, it missed measured formation enthalpies by 0.03 eV per atom and volumes by 1% on average. Its competing phases and elements may have used any of our builds. Put on one zero, their energies agreed within 0.13 meV per atom in nine of ten, but about one magnetic run in fifty ended in another state."}, "notes": ["A learned potential took the relaxation's first steps, and DFT finished it. No distortion of lower symmetry was looked for, except any that an order of spins or orbitals brings, so the crystal may be unstable against one.", "The hull is built from a list of measured and predicted phases of these elements, in the same method. Most of those were relaxed by a learned potential and then loosely by DFT, which in a few left the potential's cell as it was.", "The energies of the metals with a U, and of O₂, F₂ and Cl₂, each have a shift that is fitted to measured formation enthalpies.", "A label such as O1 counts that element's sites, in the structure's order.", "The formation energy is relative to hcp Mg, V's fitted energy and O₂'s fitted energy.", "Its gap is called direct or indirect in the zone of the magnetic cell, which is twice as large as the crystal's primitive cell and folds its bands.", "In our tests on six oxides and oxyhalides of Ti or V with one d electron, the gap in r²SCAN with a U was 0.1 to 0.7 eV too narrow in three, but about 0.8 too wide in the three whose measured gaps are only 0.1 to 0.2 eV.", "r²SCAN+U can choose the wrong magnetic order, or give one to a crystal that really has none.", "A U can give moments to a compound with one d electron that really has none, as it does the metal SrVO₃, and VO₂, whose ions really pair.", "With a U, an order of the d orbitals can distort a crystal far more than it really does."], "caution": "Some of these results are doubtful; see the notes after them.", "structure": {"cell": {"a": 4.935, "b": 5.025, "c": 5.398, "alpha": 62.42, "beta": 64.27, "gamma": 61.15}, "sites": [["Mg", "2i", 0.1499, 0.1411, 0.0675], ["V", "2i", 0.3564, 0.3368, 0.4483], ["O", "2i", 0.0753, 0.4438, 0.2646], ["O", "2i", 0.2704, 0.9363, 0.7396], ["O", "2i", 0.4661, 0.7229, 0.2617]], "relaxed_in": "r²SCAN+U (U = 1 eV on V)", "before_relaxation": {"source": "a calculated one from the Alexandria database", "space_group": "R-3", "cell": {"a": 5.086, "c": 13.934}, "sites": [["Mg", "6c", 0, 0, 0.1441], ["V", "6c", 0, 0, 0.3497], ["O", "18f", 0.0175, 0.3717, 0.9213]]}}, "values": {"formation_energy_eV_per_atom": -2.728, "energy_above_hull_meV_per_atom": 21, "band_gap_eV": 1.38, "gap_is_direct": false, "least_direct_gap_eV": 1.42, "density_g_per_cm3": 4.09, "volume_Å3_per_atom": 10.0, "magnetic_order": "antiferromagnetic", "kind_of_order_is_decided_in_this_method": true, "net_moment_μB_per_formula_unit": 0.0, "dimensions_of_bonding": 3, "is_polar": false, "nearest_neighbours_Å": {"V–O": 1.78, "Mg–O": 2.02}, "neighbours": {"Mg": "6 O at 2.02 to 2.20 Å [MgO₆ octahedron, angles 75 to 103°]", "V": "6 O at 1.78 to 2.15 Å [VO₆ octahedron, uneven bonds, angles 80 to 102°]", "O1": "2 V at 1.78 and 2.15 Å and 2 Mg at 2.05 and 2.20 Å", "O2": "2 V at 1.88 and 2.00 Å and 2 Mg at 2.02 and 2.17 Å", "O3": "2 V at 1.95 Å and 2 Mg at 2.04 and 2.10 Å"}, "shortest_distances_of_other_pairs_Å": {"V–V": 2.84, "Mg–V": 2.85, "Mg–Mg": 2.92}, "lowest_mixture_of_other_formulas": [{"formula": "Mg3V2O8", "space_group": "Cmce", "share_of_atoms": 0.65, "formation_energy_eV_per_atom": -2.774, "structure_is_from": "the Materials Project"}, {"formula": "MgV2O4", "space_group": "I4_1/a", "share_of_atoms": 0.35, "formation_energy_eV_per_atom": -2.7, "structure_is_from": "the Materials Project"}], "energy_above_that_mixture_meV_per_atom": 20}, "measured": ["Measured on MgVO3 (Cmmm): volume 13.88 Å³/atom (diffraction)."], "notes_on_the_results": {"notes": ["The crystal's relaxation began in space group R-3 with 10 atoms in the primitive cell, and didn't keep that symmetry.", "The crystal lies 21 meV per atom above another structure of this formula, one from the Materials Project in space group Cmcm. That structure has a formation energy of −2.749 eV per atom and 13.9 Å³ per atom, and is listed with 10 atoms in its primitive cell. On its own mesh of k-points, that structure's gap is 2.4 eV in r²SCAN+U (a full calculation may find another magnetic order, and a gap that differs by about 1 eV). The Materials Project or the COD lists a sample in that space group.", "Against the structure on which the magnetic orders were first compared, the lowest one's relaxation strains the crystal by up to 2.4% and shifts atoms by up to 0.08 Å.", "Occupations of the d shells' natural orbitals, out of 1 for each spin, with U = 1 eV on V: V, majority 0.98, 0.36, 0.29, 0.24, 0.22 and minority 0.32, 0.28, 0.19, 0.18, 0.12.", "The electrons with a U may settle in several states, and this is the lowest that a search found in this cell. The orbitals with a U have less symmetry than the starting structure, and the atoms were free to follow."]}, "run_times": {"relaxation_and_ground_state": ["The learned potential PET-OMat, first guess at the structure, which DFT may not use (10 atoms): 9 s on 4 vCPUs (Intel Xeon).", "r²SCAN+U single point, 22 runs: from 6 s (10 atoms, 98 k-points, spin-polarised) to 21 s (20 atoms, 32 k-points, spin-polarised, light settings) on 4 vCPUs, summing to 4.4 min.", "r²SCAN+U single point, 62 runs (spin-polarised): from 4 s (10 atoms, 5×5×5 k-mesh, light settings) to 92 s (20 atoms, 224 k-points) on 16 vCPUs, summing to 17 min.", "r²SCAN+U search for the lowest filling of the orbitals, 4 runs (spin-polarised, light settings): from 27 s (20 atoms, 18 k-points) to 2.3 min (10 atoms, 3×3×3 k-mesh) on 4 vCPUs, summing to 5.0 min.", "r²SCAN+U search for the lowest filling of the orbitals (20 atoms, 18 k-points, spin-polarised, light settings): 5 s on 16 vCPUs (Intel Xeon).", "r²SCAN+U relaxation, 22 runs: from 6 s (10 atoms, 180 k-points, 2 steps) to 62 s (20 atoms, 224 k-points, spin-polarised, 8 steps) on 16 vCPUs, summing to 11 min.", "r²SCAN+U relaxation, 2 runs (10 atoms): 23 s (180 k-points, 2 steps) and 39 s (5×5×5 k-mesh, 12 steps) on 4 vCPUs (Intel Xeon).", "r²SCAN+U single point with band energies, 2 runs (20 atoms, 224 k-points, spin-polarised): 27 s (bands at 178 k-points) and 46 s (bands at 38 k-points) on 16 vCPUs (Intel Xeon).", "Together these used 8.4 vCPU-hours."]}}